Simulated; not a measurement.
{"formula": "ZnIn2Se4", "space_group": "R3m", "property": "refractive index and optical absorption", "method": {"name": "r²SCAN+rVV10 by independent particles, moved to HSE06's gap, without excitons, local fields, phonons or spin–orbit coupling", "program": "dft", "known_error": "In our tests on 54 crystals with direct gaps over 1.2 eV, it missed the refractive index measured below the gap by 3% on average, while Abbe numbers were about a quarter too high, and absorption near the edge was often only half the measured."}, "caution": "Some of these results are doubtful; see the notes after them.", "values": {"refractive_index_at_long_wavelengths": 2.88, "electronic_permittivity": 8.3, "refractive_index_at_589_nm": 3.31, "refractive_index_at_589_nm_by_polarisation": {"across c": 3.13, "along c": 3.7}, "birefringence_at_long_wavelengths": 0.246, "birefringence_at_589_nm": 0.57, "abbe_number": null, "onset_of_direct_absorption_at_1_per_μm_eV": 0.8, "onset_above_band_gap_eV": 0.08, "onset_of_direct_absorption_at_10_per_μm_eV": 2.14, "direct_absorption_at_589_nm_per_μm": 8.9, "efficiency_of_an_ideal_solar_cell_0.5_μm_thick_by_direct_absorption_percent": 20.5}, "measured": ["Measured on ZnIn2Se4 (I-4): electronic permittivity 6.84 (film, nanostructure, transmittance and reflectance)."], "structure": {"cell": {"a": 4.037, "c": 38.808}, "sites": [["Zn", "3a", 0, 0, 0], ["In", "3a", 0, 0, 0.2303], ["In", "3a", 0, 0, 0.4565], ["Se", "3a", 0, 0, 0.0929], ["Se", "3a", 0, 0, 0.3496], ["Se", "3a", 0, 0, 0.5226], ["Se", "3a", 0, 0, 0.9318]], "relaxed_in": "r²SCAN+rVV10", "starting_structure": "a calculated one from the Alexandria database"}, "ground_state": {"method": "r²SCAN+rVV10", "program": "dft", "energy_above_hull_meV_per_atom": 66, "magnetic_order": "none"}, "notes_on_the_results": {"notes": ["Every transition is moved up by 0.41 eV, which makes the least direct gap 0.73 eV, as in HSE06. That is also its band gap.", "The transition across r²SCAN+rVV10's least direct gap, at Γ, is allowed: its Kane energy 2|p|²/m is 1.69 eV, as a mean over polarisations (2.5 across c and 0.00 along c). That is summed over the 2 transitions within about 0.03 eV of the lowest.", "Some polarisation reaches 1 per μm at 0.76 eV, and at 1.35 eV all of them do, a spread of 0.59 eV. By axis, it is first reached at 0.76 eV across c and 1.35 eV along c.", "Up to 8 eV, the mean ε₂, smoothed by 0.1 eV, has peaks of 5.7 at 2.5 eV, 8.4 at 4.3 eV, 12 at 5.2 eV and 11 at 6.4 eV.", "Light of 589 nm lies above the direct gap, so the index there is the real part of a complex one, which we haven't tested and which can change fast with the wavelength. The mean index doesn't rise from 656 nm to 486, where it is 3.22 and 3.08, so it has no Abbe number.", "Sunlight (AM1.5G) offers 59.3 mA/cm² above the band gap of 0.73 eV, of which a film 500 nm thick on a mirror, with no reflection at its front, absorbs 50.1. With only the radiative loss of a perfect absorber with that gap, a film's efficiency would be 20.5%. That is as uncertain as the absorption near the edge.", "The shift exceeds the gap that it corrects, so the strength of the absorption near the edge is uncertain. Local fields would lower the index and the absorption most for light polarised perpendicular to its layers. In our tests on four layered semiconductors, that index less the one within the layers was 0.2 to 0.6 too high, so a large birefringence may be half the real one, and a small one many times too small or of the wrong sign.", "Spin–orbit coupling, which is left out, narrows the least direct gap by 0.13 eV, and may move the onsets by as much.", "The onsets share the error of HSE06's gap. In our tests on 27 semiconductors to which it gave under 1 eV, HSE06 missed the measured gap by 0.2 eV on average.", "The remaining notes are on the crystal's structure and ground state.", "The crystal lies 66 meV per atom above another structure of this formula, a measured one (COD 1537376) in space group I-4.", "In r²SCAN+rVV10, a gap as narrow as this crystal's is often half the real one, or less."]}, "run_times": {"this_property": ["HSE06 single point with band energies (7 atoms, 100 k-points, bands at 2 k-points): 48 s on 16 vCPUs (Intel Xeon).", "r²SCAN+rVV10 single point with independent-particle optics (7 atoms, 196 k-points, 85 bands, k·p interpolation between the k-points): 45 s on 4 vCPUs (Intel Xeon).", "r²SCAN+rVV10 single point with independent-particle optics (7 atoms, 196 k-points, 1 k-point for the optics, 10 empty bands): 60 s on 4 vCPUs (Intel Xeon).", "Together these used 20 vCPU-minutes."]}}